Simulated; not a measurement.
{"formula": "Co2Rh4Ir3", "space_group": "C2/m", "property": "orbital make-up of the electronic states", "method": {"name": "r²SCAN, with Löwdin's projections of the states", "program": "our DFT code", "known_error": "In our tests on 61 crystals, our DFT code and VASP agreed within 0.05 eV on a centre and 1 point on a share nine times in ten, but another choice of orbitals often changes a share by 10 to 60% of itself, and typically moves a centre by 0.1 eV, or by 0.3 for an early metal's d and 0.7 for a metal's p."}, "notes": ["Our DFT code projects the states on free atoms' orbitals, made orthogonal by Löwdin's method, and our own script averages over energy, so counts and shares are approximate.", "A shell's centre is the mean energy of the middle 80% of its filled states, over all its element's atoms, and its marks are the means around their 10% and 90% points. Its count includes its share of the bonds, so a formally empty shell has one too.", "Energies are from the Fermi level, and states are counted down to −12 eV. A shell may have gaps between its marks, so its centre is a mean and needn't be a level. Weight in a distant band can pull a mark far out, and the centre too.", "Densities of states are of both spins, and are converged to about 5%, except beside narrow peaks and in dips. Those at the Fermi level are averaged over about 0.1 eV, so beside a steep edge they take in its tail.", "The rest of the states lies in shells that aren't named, such as most elements' outer s, or in no orbital, as between the atoms. Most metals' empty p shells aren't projected on, so their neighbours' counts and shares take in part of that weight.", "These states are calculated without spin–orbit coupling, which would split Ir 5d.", "The remaining notes are on the crystal's structure and ground state.", "r²SCAN puts the magnetic metals Cr, Fe and Co too low in energy beside many of their compounds, so one that has been made can seem unstable, most of all where that element is among its competing phases.", "r²SCAN can give a metal moments that are too large, or that the real one lacks, and can choose the wrong order."], "structure": {"cell": {"a": 11.4, "b": 3.778, "c": 5.915, "beta": 109.03}, "sites": [["Co", "4i", 0.3374, 0, 0.9975], ["Rh", "4i", 0.2234, 0, 0.3228], ["Rh", "4i", 0.446, 0, 0.6662], ["Ir", "2a", 0, 0, 0], ["Ir", "4i", 0.1145, 0, 0.6775]], "relaxed_in": "r²SCAN", "starting_structure": "a calculated one from the Alexandria database"}, "values": {"filled_shells": {"Co 3d": {"electrons_per_atom": 7.6, "centre_eV": -2.93, "lower_mark_eV": -5.2, "upper_mark_eV": -0.7}, "Rh 4d": {"electrons_per_atom": 8.2, "centre_eV": -3.17, "lower_mark_eV": -5.9, "upper_mark_eV": -0.7}, "Ir 5d": {"electrons_per_atom": 7.9, "centre_eV": -3.64, "lower_mark_eV": -6.1, "upper_mark_eV": -0.8}}, "states_at_the_fermi_level_per_eV_per_atom": 0.98, "mean_states_per_eV_per_atom_in_ranges_from_the_fermi_level": {"−1.5 to 0 eV": 1.21, "−0.3 to 0 eV": 1.04, "0 to 0.3 eV": 1.05, "0 to 1.5 eV": 1.09}, "shares_at_the_fermi_level_percent": {"Rh 4d": 42, "Ir 5d": 28, "Co 3d": 23, "the rest": 7}, "states_at_the_fermi_level_per_eV_per_atom_of_its_element": {"Co 3d": 1.01, "Rh 4d": 0.94, "Ir 5d": 0.82}}, "ground_state": {"method": "r²SCAN", "program": "our DFT code", "energy_above_hull_meV_per_atom": 50, "magnetic_order": "antiferromagnetic"}, "notes_on_the_results": {"notes": ["Within 1.5 eV of the Fermi level the density of states, per eV and atom and averaged over about 0.1 eV, is highest (1.36) at the lower end of that range. Within 1.5 eV of the Fermi level it is lowest (0.37) at the upper end of that range."]}, "run_times": {"this_property": ["Our DFT code, r²SCAN single point with density of states (18 atoms, 216 k-points, 1,224-point k-mesh for the density of states, spin-polarised): 3.5 min on 16 vCPUs (AMD EPYC)."]}}